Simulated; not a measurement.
{"step": "Ta(Cp)* → Ta* + (Cp)*", "abbreviations": {"Cp": "cyclopentadienyl, C5H5"}, "face": "TaSi₂(10-12)", "about": "Part of a network of reactions for the thermal atomic layer deposition of TaSi2 on itself. The slab was cut from the crystal at rev-vdW-DF2's lattice (a = 4.800, c = 6.586 Å), and is 7.6 Å thick, with its lowest 52% of atoms held and Si outermost. In rev-vdW-DF2 it had the lowest surface energy of 24 endings of 6 low-index faces that aren't polar, each in its smallest cell, at chemical potentials midway between those of the film's equilibria with its two neighbouring solids. In rev-vdW-DF2's tests of this slab with Cl, CO and an adatom, a finer k-mesh than the energies' moved an energy of adsorption by up to 0.009 eV (0.6%), a wider cell (where the site was the same) by 0.01 eV (0.7%), and more held layers by 0.06 eV (3.8%), where the percentages are of those energies' mean size.", "method": "Plane-wave PAW DFT in our DFT code. rev-vdW-DF2 made the structures and vibrations, from starts that learned potentials proposed, and r²SCAN+rVV10, optB88-vdW and RPBE are single points on those structures. optB88-vdW is close kin to rev-vdW-DF2, so their agreement shows little, and RPBE has no dispersion, so it binds large fragments too weakly. A star marks what is adsorbed. Each fragment is alone in its cell on a clean face, where a film that grows is crowded and rough. Energies are electronic, with no zero-point energy unless they say so. The slab is Ta27Si60, with its lowest 45 atoms held, in a cell of 1.53 nm² by 25 Å, with a dipole correction. Its k-mesh is 2×2 shifted for structures and 3×3 shifted for energies, which are extrapolated from a Gaussian smearing of 0.2 eV. Each energy had a search for lower electronic states. rev-vdW-DF2's also tested for a magnet, and the other methods have spin only where it found one. Wavenumbers are with the slab held still, so by the reduced mass the stretch of a bond to one of its atoms is too low, by up to about half where that atom is much the lighter. Reactants and products are each at their lowest found, and apart, from runs that aren't among those timed here. Atoms count as bonded within 1.22 times the sum of their covalent radii plus 0.1 Å, and hollows of different stacking aren't told apart.", "search": "The learned potential PET-MAD began 64 scans, and refined the lowest, which it also tried at 24 other places. Another learned potential climbed from 32 copies of the lowest tops. DFT tried 3 of the lowest paths, and a lower one may exist. Moves between sites and conformers are taken to be faster than the step. One calculator jumped between all these structures, which is the likely cause of any warning on its trajectory's energy.", "known_errors": ["Against 15 barriers of small molecules on Ru, Rh, Ir and NiAl, derived from measurements (three are those of functionals that match molecular beams, one of them RPBE), the mean absolute error was 0.41 eV (46% of the mean size) in rev-vdW-DF2, 0.50 (55%) in r²SCAN+rVV10, 0.35 (39%) in optB88-vdW and 0.16 (18%) in RPBE. On average rev-vdW-DF2 put the 7 from the gas 0.56 eV (77%) too low, the 5 splittings on the surface 0.29 eV (31%) too low and the 3 recombinations 0.28 eV (22%) too high. In rev-vdW-DF2, 29 differences between them of over 0.2 eV (0.87 on average) were 58% off, and 86% had the right sign. So rev-vdW-DF2 missed our pass mark (0.2 eV and 25%, with differences under 50% off and 85% right in sign). RPBE met it. Trends between faces are barely tested. No measured case had a halogen, a precursor or a large ligand, or was on Mo or a silicide.", "In all 26 whole reactions that were checked against tabulated enthalpies (of metal halides, carbonyls and RuO₄), all four methods put the way from the gaseous precursor to the film too far uphill, by a mean 1.6 to 1.9 eV a molecule (47% to 57% of the mean size). Their spread doesn't show this error, and how it's shared among the steps is unknown.", "A random 162 steps were searched again on PET-MAD alone, about three times as hard and from another seed. In rev-vdW-DF2 its top was over 0.1 eV lower (about 14% of a typical barrier) in 24, and that much higher in 11. Only 10 of the lower ones were converged saddles that lead to the products, and those were at most 0.5 eV lower.", "As a test of the program alone, VASP made r²SCAN+rVV10 single points on the same structures for 1099 steps of smaller fragments without spin. Its barriers differed from our DFT code's by a mean 0.004 eV (0.6% of their mean size), and by at most 0.03."], "outcome": "The top is a saddle that was converged on DFT's forces, with a negative curvature along its mode. DFT relaxations from its two sides gave the structures before and after it. Those could stop at 0.05 eV/Å, so either may be a shelf and no true minimum. It's the highest point of a path of several stages, not all of which DFT followed. The reactants are still whole on both sides of this saddle, so it only changes how they're bound. ", "top_above_the_reactants_eV": {"rev-vdW-DF2": 2.32, "r²SCAN+rVV10": 2.45, "optB88-vdW": 2.25, "RPBE": 2.43, "range": "0.20 eV, 8% of their mean size (0.20 eV without RPBE)"}, "reaction_energy_eV": {"rev-vdW-DF2": 2.52, "r²SCAN+rVV10": 2.64, "optB88-vdW": 2.5, "RPBE": 2.67, "range": "0.17 eV, 7% of their mean size (0.14 eV without RPBE)", "signs": "agree"}, "rates": {"about": "By transition-state theory, at kT/h over the highest in free energy of the top and the two sides, with no tunnelling, diffusion or count of equivalent paths. Where two fragments meet, a constant is per site, and is to be multiplied by both coverages. The adsorbate's atoms vibrate harmonically on a rigid slab, with imaginary modes and those under 50 cm⁻¹ raised to that, which understates the entropy of what is loosely bound.", "°C": [200, 300, 400], "forward": {"rev-vdW-DF2_zero_point_change_to_the_top_eV": -0.06, "rev-vdW-DF2_prefactor_over_the_top_at_300_°C_per_s": "2.4e+12", "log10_rate_constant_per_s": {"rev-vdW-DF2": [-13.6, -8.9, -5.6], "r²SCAN+rVV10": [-14.9, -10.0, -6.5], "optB88-vdW": [-13.4, -8.7, -5.4], "RPBE": [-15.2, -10.2, -6.7], "range": [1.8, 1.5, 1.3], "range_without_RPBE": [1.5, 1.3, 1.1]}}, "backward": "In every method its free energy only falls, so it's at the theory's ceiling of kT/h, about 1e13 per s."}, "in_rev-vdW-DF2": {"apart": {"Ta(Cp)*": "Ta to 5 Si and 2 Ta", "Ta*": "Ta to 5 Si and 2 Ta", "(Cp)*": "C to 1 Ta (×2); C to 1 Si"}, "along_the_path": {"before": {"eV_against_the_top_on_the_structures_mesh": -0.71, "parting_Ta1–C10_Å": 2.39, "bonded": "Ta to 5 Si and 2 Ta; C to 1 Si"}, "top": {"eV_against_the_top_on_the_structures_mesh": 0.0, "parting_Ta1–C10_Å": 2.45, "bonded": "Ta to 5 Si and 2 Ta; C to 1 Si"}, "after": {"eV_against_the_top_on_the_structures_mesh": -0.06, "parting_Ta1–C10_Å": 2.52, "bonded": "Ta to 6 Si and 2 Ta; C to 1 Si"}}, "at_the_top": {"bonds_to_the_slab_Å": {"Ta1–Si(s)": [2.39, 2.56, 2.57, 2.8, 2.81], "Ta1–Ta(s)": [2.92, 3.6], "C6–Si(s)": [2.16]}, "own_bonds_Å": {"C2–C4": 1.37, "C4–C6": 1.46, "Ta1–C8": 2.63, "C6–C8": 1.45, "Ta1–C10": 2.45, "C2–C10": 1.45, "C8–C10": 1.42}, "bader_charge_e": 0.41, "bader_charges_e": {"Ta1": 0.93, "C2": -0.04, "C4": -0.05, "C6": -0.33, "C8": -0.15, "C10": -0.23}, "work_function_eV": {"clean": 4.94, "with_it": 4.5}, "d_band_centre_of_the_bonded_atoms_when_clean_eV": 0.62, "largest_move_of_a_slab_atom_Å": 0.51, "wavenumbers_cm-1": "59 72 83 98 132 149 182 202 251 544 566 675 742 773 790 812 842 886 964 981 1026 1040 1090 1233 1300 1344 1376 1465 3039 3082 3102 3115 3134", "structure_Å": "Ta1 0.00 0.00 0.41; C2 0.67 2.23 2.89; H3 -0.13 2.92 3.14; C4 1.99 2.55 2.66; H5 2.42 3.55 2.68; C6 2.70 1.37 2.21; H7 3.78 1.23 2.29; C8 1.76 0.26 2.35; H9 2.04 -0.79 2.35; C10 0.49 0.80 2.67; H11 -0.35 0.22 3.06; Si(s) -0.27 1.00 -1.75; Ta(s) 0.63 3.35 -0.76; Ta(s) -2.67 -0.09 -0.77; Si(s) 2.16 -0.92 -0.60; Si(s) 2.34 1.51 0.08; Si(s) -1.30 -2.19 0.11; Si(s) -1.68 2.21 0.11"}}, "notes": ["In rev-vdW-DF2, r²SCAN+rVV10, optB88-vdW, RPBE the top lies below the reactants or the products, so the barrier is only the rise to the higher of those."], "doubts": ["Some of these results are doubtful; see the notes after them."], "notes_on_the_results": {"doubts": ["On a rigid slab the saddle has no imaginary mode, so its lowest one is left out of the rates."]}, "run_times": ["a search for a fragment's poses with the learned potential PET-MAD (98 atoms): 473 s on 16 vCPUs (AMD EPYC).", "a search for a step's saddles with the learned potential PET-MAD, 2 runs (98 atoms): 1,654 to 3,185 s each on 16 vCPUs (Intel Xeon).", "rev-vdW-DF2 search for a saddle and its ends in our DFT code, with the learned potential PET-MAD choosing the steps, 3 runs (98 atoms): 1,855 to 4,479 s each on 16 vCPUs (AMD EPYC, Intel Xeon).", "rev-vdW-DF2 relaxation of a slab in our DFT code (87 atoms): 36 s on 16 vCPUs (AMD EPYC).", "rev-vdW-DF2 single point on a slab in our DFT code, with a search for lower electronic states, 3 runs (87 to 98 atoms): 24 to 447 s each on 16 vCPUs (AMD EPYC, Intel Xeon).", "r²SCAN+rVV10 single point on a slab in our DFT code, with a search for lower electronic states, 2 runs (87 to 98 atoms): 135 to 453 s each on 16 vCPUs (AMD EPYC, Intel Xeon).", "optB88-vdW single point on a slab in our DFT code, with a search for lower electronic states, 2 runs (87 to 98 atoms): 43 to 70 s each on 16 vCPUs (AMD EPYC).", "RPBE single point on a slab in our DFT code, with a search for lower electronic states, 2 runs (87 to 98 atoms): 48 to 76 s each on 16 vCPUs (AMD EPYC).", "searches for saddles and their ends with a learned potential, and not DFT (98 atoms): 32 s on one shared H100.", "rev-vdW-DF2 force constants of an adsorbate by finite differences in our DFT code, 2 runs (98 atoms): 697 to 781 s each on 16 vCPUs (AMD EPYC)."]}